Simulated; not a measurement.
{"material": "amorphous Ta₅₂Al₂₈Ti₂₀ oxide", "family": "amorphous high-κ oxides", "design": {"base": "Ta", "second": "Ti", "second_percent": 20, "third": "Al", "third_percent": 28, "fourth": null, "fourth_percent": 0, "nitrogen": 0}, "nominal_atomic_percent": {"Al": 8.97, "O": 67.95, "Ta": 16.67, "Ti": 6.41}, "method": "One cell of this glass, which learned potentials quenched from the melt and DFT then relaxed. One cell's values scatter about the glass's. Springs kept the hot anions from pairing. So fast a quench leaves more disorder than a real glass has, and the composition may really crystallise or unmix. VASP then calculated the cells in r²SCAN+rVV10 at one k-point, without spin. A cell counts as relaxed if no force is over 0.15 eV/Å. A learned potential proposes how the ions follow a strain or a field, and directions in which it slides are pinned. That can leave one cell's modulus a fifth too high. The moduli are Voigt's averages, an upper bound. Neighbours are counted within 1.32 times the cation's usual distance to its three nearest anions, and their means are over the cations. The mean bond length averages each kind of bond's median. The formation energy is from the elements' crystals and molecules, whose runs had their own cutoff and k-meshes, with no correction. The electrons' responses are plain r²SCAN's. The spectrum is of independent electrons on a finer mesh, with the empty bands raised by HSE06's shift. Tauc's line is fitted where α is 30,000 to 200,000 per cm, and no gap is given where it ends well below the cells' lowest transitions. The index is at 633 nm, from ε∞ in a finite field, with that spectrum's dispersion.", "check_against_measurements": {"summary": "Against measurements on dense films and bulk glasses of oxides and oxynitrides, this method's mean error, and its root-mean-square error in a change, were: density 1% low and 5% (45 cases); Young's modulus 18% low and 21% (29 cases); index 1% high and 3% (34 cases); dielectric constant κ 3% low and 37% (76 cases); Tauc gap 13% low and 23% (31 cases, and 1 with no value). Over amorphous materials of all sorts, they were 1% high and 2% for 50 bond lengths, and 1% high and 13% for 53 coordination numbers. No formation energy or thermal conductivity was compared.", "properties": {"density": {"bar": "met", "least_change_taken_as_resolved": "12%"}, "Young's modulus": {"bar": "missed, with an error in a change of 21% (23% among films), against a bar of 11% and 64% for predicting no change", "least_change_taken_as_resolved": "26%"}, "refractive index": {"bar": "missed, with an error in a change of 4.1% among films, against a bar of 3.5% and 19% for predicting no change", "least_change_taken_as_resolved": "7%"}, "dielectric constant κ": {"bar": "missed, with an error in a change of 37% (45% among films), against a bar of 15% and 90% for predicting no change", "least_change_taken_as_resolved": "57%"}, "Tauc gap": {"bar": "missed, with an error in a change of 23%, against a bar of 9% and 39% for predicting no change", "least_change_taken_as_resolved": "26%"}, "mean bond length": {"bar": "missed, with an error in a change of 2.7% among films, against a bar of 2% and 22% for predicting no change", "least_change_taken_as_resolved": "4%"}, "mean coordination number": {"bar": "missed, with an error in a change of 13% (15% among films), against a bar of 10% and 69% for predicting no change", "least_change_taken_as_resolved": "17%"}}}, "atoms_in_the_cell": {"Al": 9, "O": 70, "Ta": 17, "Ti": 7}, "density_g_per_cm3": 5.673, "youngs_modulus_gpa": 90.7, "mean_coordination": 5.182, "mean_bond_length_angstrom": 1.919, "formation_energy_ev_per_atom": -3.111, "bulk_modulus_gpa": 62.454, "shear_modulus_gpa": 36.05, "failures": [], "structure_from_the_learned_potential": {"cubic_cell_side_angstrom": 11.187, "positions_angstrom": {"Al": [[2.963, 7.463, 0.293], [11.027, 7.273, 5.454], [4.256, 1.763, 5.919], [3.641, 5.104, 10.208], [1.521, 7.688, 3.5], [6.558, 5.865, 9.793], [2.065, 9.884, 9.376], [8.246, 7.967, 0.919], [8.273, 4.261, 4.973]], "O": [[4.888, 3.347, 6.273], [1.442, 3.748, 7.425], [6.022, 7.227, 8.776], [7.514, 9.098, 2.127], [9.636, 3.144, 5.297], [0.334, 1.594, 8.261], [5.673, 10.035, 0.532], [3.132, 0.137, 9.377], [5.826, 1.853, 2.119], [5.485, 5.953, 5.264], [0.282, 10.074, 9.374], [3.344, 6.818, 9.831], [7.492, 4.726, 6.477], [9.164, 11.08, 7.02], [3.03, 1.582, 7.152], [8.126, 2.483, 8.663], [5.281, 5.216, 10.856], [0.984, 9.507, 3.223], [3.085, 10.511, 5.067], [0.578, 5.078, 2.163], [3.983, 1.659, 4.158], [2.243, 0.504, 2.395], [6.903, 9.366, 5.386], [6.205, 4.597, 8.529], [2.491, 8.709, 8.182], [9.53, 10.733, 1.568], [6.95, 7.287, 11.086], [0.083, 2.166, 1.949], [5.672, 10.663, 3.361], [3.366, 3.726, 9.251], [7.83, 8.902, 8.01], [4.674, 8.675, 6.615], [7.105, 4.509, 1.496], [2.103, 7.832, 1.831], [0.82, 0.022, 0.455], [5.761, 1.628, 9.997], [8.293, 5.492, 9.601], [1.281, 8.328, 5.266], [4.521, 5.086, 2.539], [0.606, 10.51, 6.788], [9.221, 10.008, 4.404], [4.567, 7.56, 1.057], [5.327, 0.36, 6.151], [9.204, 6.667, 1.484], [10.0, 4.321, 7.616], [2.716, 5.532, 0.539], [7.051, 3.472, 4.029], [4.978, 9.319, 9.357], [8.562, 1.327, 3.231], [8.708, 9.019, 10.737], [4.027, 6.042, 7.413], [9.433, 0.347, 9.798], [11.058, 7.019, 3.674], [2.549, 9.169, 10.952], [0.76, 3.406, 4.447], [4.567, 8.407, 3.912], [9.421, 3.752, 2.686], [8.052, 2.021, 0.501], [6.221, 7.008, 2.729], [2.677, 3.082, 1.983], [0.345, 5.75, 6.013], [6.9, 10.767, 9.668], [0.082, 8.835, 0.697], [1.561, 2.335, 10.507], [0.207, 0.67, 4.438], [9.757, 8.085, 6.271], [8.96, 5.746, 4.336], [3.72, 9.925, 2.113], [3.902, 0.894, 0.595], [2.672, 6.216, 3.788]], "Ta": [[9.975, 5.624, 2.768], [5.466, 8.896, 2.1], [8.565, 9.489, 6.263], [6.897, 8.824, 9.604], [2.159, 2.447, 8.551], [5.067, 9.925, 5.317], [4.08, 7.75, 8.193], [7.43, 2.792, 2.349], [10.65, 2.28, 3.747], [4.793, 0.041, 10.34], [4.272, 0.731, 2.592], [1.814, 9.884, 1.529], [7.72, 1.313, 10.043], [2.419, 4.865, 2.277], [8.271, 4.299, 8.185], [1.258, 10.328, 5.071], [10.328, 10.182, 11.111]], "Ti": [[1.575, 1.779, 0.998], [0.111, 4.063, 6.248], [10.678, 0.104, 8.127], [8.422, 10.652, 2.978], [4.663, 6.532, 3.899], [5.807, 5.735, 1.408], [5.42, 4.878, 6.849]]}}, "structure_relaxed_by_dft": {"cubic_cell_side_angstrom": 11.18, "positions_angstrom": {"Al": [[2.964, 7.457, 0.287], [10.999, 7.253, 5.442], [4.231, 1.773, 5.911], [3.648, 5.095, 10.203], [1.503, 7.675, 3.483], [6.565, 5.873, 9.809], [2.073, 9.875, 9.351], [8.224, 7.978, 0.936], [8.27, 4.237, 4.989]], "O": [[4.873, 3.349, 6.283], [1.458, 3.79, 7.447], [6.028, 7.226, 8.782], [7.505, 9.122, 2.142], [9.637, 3.123, 5.294], [0.309, 1.612, 8.201], [5.635, 10.071, 0.558], [3.122, 0.145, 9.345], [5.811, 1.845, 2.122], [5.5, 5.931, 5.24], [0.297, 10.083, 9.361], [3.373, 6.819, 9.828], [7.491, 4.714, 6.483], [9.138, 11.094, 6.986], [2.979, 1.583, 7.112], [8.153, 2.505, 8.685], [5.282, 5.227, 10.865], [0.978, 9.485, 3.212], [3.081, 10.463, 5.076], [0.58, 5.054, 2.18], [3.941, 1.664, 4.163], [2.201, 0.51, 2.403], [6.942, 9.445, 5.303], [6.217, 4.611, 8.542], [2.499, 8.71, 8.15], [9.555, 10.713, 1.574], [6.93, 7.287, 11.105], [0.083, 2.172, 1.946], [5.603, 10.671, 3.374], [3.381, 3.695, 9.266], [7.823, 8.922, 7.985], [4.764, 8.69, 6.637], [7.103, 4.487, 1.505], [2.088, 7.817, 1.814], [0.796, 0.03, 0.459], [5.761, 1.647, 10.028], [8.301, 5.518, 9.628], [1.261, 8.307, 5.254], [4.517, 5.111, 2.52], [0.576, 10.482, 6.781], [9.364, 9.944, 4.399], [4.555, 7.578, 1.073], [5.313, 0.39, 6.168], [9.173, 6.669, 1.49], [10.007, 4.347, 7.596], [2.693, 5.519, 0.519], [7.051, 3.442, 4.044], [4.97, 9.31, 9.369], [8.564, 1.287, 3.26], [8.685, 9.023, 10.744], [4.043, 6.037, 7.395], [9.416, 0.313, 9.772], [11.027, 7.018, 3.658], [2.548, 9.168, 10.936], [0.788, 3.38, 4.463], [4.559, 8.406, 3.925], [9.408, 3.72, 2.689], [8.068, 1.969, 0.534], [6.229, 7.031, 2.731], [2.7, 3.067, 1.974], [0.374, 5.732, 5.963], [6.868, 10.77, 9.66], [0.081, 8.804, 0.659], [1.525, 2.325, 10.478], [0.206, 0.661, 4.427], [9.736, 8.037, 6.292], [8.962, 5.714, 4.342], [3.688, 9.926, 2.129], [3.834, 0.892, 0.587], [2.658, 6.214, 3.776]], "Ta": [[9.962, 5.608, 2.757], [5.455, 8.911, 2.121], [8.585, 9.484, 6.218], [6.91, 8.826, 9.585], [2.149, 2.446, 8.546], [5.057, 9.956, 5.313], [4.093, 7.749, 8.18], [7.434, 2.764, 2.361], [10.644, 2.276, 3.753], [4.781, 0.048, 10.336], [4.235, 0.745, 2.587], [1.803, 9.877, 1.517], [7.715, 1.317, 10.044], [2.433, 4.86, 2.269], [8.287, 4.326, 8.203], [1.24, 10.302, 5.062], [10.333, 10.175, 11.078]], "Ti": [[1.566, 1.789, 0.996], [0.138, 4.056, 6.242], [10.652, 0.11, 8.099], [8.499, 10.615, 3.006], [4.646, 6.532, 3.901], [5.841, 5.75, 1.414], [5.435, 4.872, 6.847]]}}, "run_times": ["melt and quench on the learned potential PET-MAD-S 1.6 (with VASP's single points, to correct its pressure), 6 runs (100 to 103 atoms): 3,232 to 6,723 s each on 4 vCPUs (AMD EPYC, Intel Xeon).", "r²SCAN+rVV10 relaxation in VASP, 6 runs (100 to 103 atoms): 343 to 2,572 s each on 16 vCPUs (AMD EPYC, Intel Xeon).", "r²SCAN response to a field in VASP, 4 runs (100 to 103 atoms): 913 to 1,736 s each on 16 vCPUs (AMD EPYC, Intel Xeon).", "r²SCAN+rVV10 force constants in VASP, 4 runs (100 to 103 atoms): 535 to 821 s each on 16 vCPUs (AMD EPYC).", "r²SCAN+rVV10 elastic constants in VASP, 6 runs (100 to 103 atoms): 516 to 1,811 s each on 16 vCPUs (AMD EPYC, Intel Xeon).", "HSE06 levels in VASP, 4 runs (100 to 103 atoms): 161 to 293 s each on 16 vCPUs (AMD EPYC, Intel Xeon).", "r²SCAN optical spectrum in VASP, 4 runs (100 to 103 atoms): 418 to 976 s each on 16 vCPUs (AMD EPYC, Intel Xeon)."]}